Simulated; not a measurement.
{"formula": "CuInGeSe4", "space_group": "I-4", "property": "relaxed structure and formation energy", "method": {"name": "r²SCAN+rVV10", "program": "dft", "known_error": "On compounds with a large volume per atom in our tests, it missed measured formation enthalpies by 0.06 eV per atom and volumes by 1.7% on average. Its competing phases and elements may have used any of our builds. Put on one zero, their energies agreed within 0.13 meV per atom in nine of ten, but about one magnetic run in fifty ended in another state."}, "notes": ["A learned potential took the relaxation's first steps, and DFT finished it. No distortion of lower symmetry was looked for, except any that an order of spins or orbitals brings, so the crystal may be unstable against one.", "The hull is built from a list of measured and predicted phases of these elements, in the same method. Most of those were relaxed by a learned potential and then loosely by DFT, which in a few left the potential's cell as it was.", "In our tests the cohesive energies of 22 transition metals missed by 0.4 eV per atom on average, and a compound carries its elements' errors in proportion.", "The formation energy is relative to fcc Cu, fcc In, diamond Ge and trigonal Se.", "The relaxed crystal is itself among the listed phases, one from the Materials Project.", "r²SCAN+rVV10 puts Cu's and Ag's filled d levels too high, so such a compound's gap is typically 0.6 to 1.1 eV too narrow, and can close."], "structure": {"cell": {"a": 5.744, "c": 10.655}, "sites": [["Cu", "2a", 0, 0, 0], ["In", "2b", 0, 0, 0.5], ["Ge", "2c", 0, 0.5, 0.25], ["Se", "8g", 0.2372, 0.232, 0.137]], "relaxed_in": "r²SCAN+rVV10", "before_relaxation": {"source": "a calculated one from the Materials Project", "space_group": "I-4", "cell": {"a": 5.892, "c": 10.787}, "sites": [["Cu", "2a", 0, 0, 0], ["In", "2b", 0, 0, 0.5], ["Ge", "2c", 0, 0.5, 0.25], ["Se", "8g", 0.2331, 0.236, 0.1351]]}}, "values": {"formation_energy_eV_per_atom": -0.445, "energy_above_hull_meV_per_atom": 0, "cohesive_energy_eV_per_atom": 3.54, "band_gap_eV": 1.04, "gap_is_direct": true, "least_direct_gap_eV": 1.04, "density_g_per_cm3": 5.35, "volume_Å3_per_atom": 25.11, "magnetic_order": "none", "dimensions_of_bonding": 3, "is_polar": false, "nearest_neighbours_Å": {"Ge–Se": 2.38, "Cu–Se": 2.4, "In–Se": 2.6}, "neighbours": {"Cu": "4 Se at 2.40 Å [CuSe₄ tetrahedron, angles 105 to 112°]", "In": "4 Se at 2.60 Å [InSe₄ tetrahedron]", "Ge": "4 Se at 2.38 Å [GeSe₄ tetrahedron, angles 105 to 119°]", "Se": "1 Ge at 2.38 Å, 1 Cu at 2.40 Å and 1 In at 2.60 Å"}, "shortest_distances_of_other_pairs_Å": {"Cu–Ge": 3.92, "In–Ge": 3.92}, "lowest_mixture_of_other_formulas": [{"formula": "Cu3GeSe4", "space_group": "I-42m", "share_of_atoms": 0.327, "formation_energy_eV_per_atom": -0.299, "structure_is_from": "OQMD"}, {"formula": "CuIn5Se8", "space_group": "C2", "share_of_atoms": 0.286, "formation_energy_eV_per_atom": -0.638, "structure_is_by_analogy": true}, {"formula": "InGeSe3", "space_group": "P-31m", "share_of_atoms": 0.204, "formation_energy_eV_per_atom": -0.517, "structure_is_from": "OQMD"}, {"formula": "GeSe2", "space_group": "I-42d", "share_of_atoms": 0.184, "formation_energy_eV_per_atom": -0.301, "structure_is_from": "the Materials Project"}], "energy_above_that_mixture_meV_per_atom": -4}, "measured": ["Measured on CuInGeSe4 (tetragonal): band gap 1.26 eV.", "Measured on CuInGeSe4 (tetragonal): band gap 1.23 eV."], "notes_on_the_results": {"notes": ["Through its 4 Se, Cu shares corners with 4 In and 4 Ge. Through its 4 Se, In shares corners with 4 Cu and 4 Ge. Through its 4 Se, Ge shares corners with 4 Cu and 4 In.", "Another structure of this formula, one from our own calculations in space group I-4 too, lies 2 meV per atom below the crystal, which counts as a tie, and its volume is about 3% smaller.", "No moments survive from a start with parallel spins.", "The band gap is direct, at Γ."]}, "run_times": {"relaxation_and_ground_state": ["r²SCAN+rVV10 single point, 2 runs (7 atoms): 10 s (4×4×4 k-mesh, spin-polarised) and 15 s (245 k-points) on 4 vCPUs (AMD EPYC).", "r²SCAN+rVV10 relaxation (7 atoms, 4×4×4 k-mesh, 6 steps): 14 s on 4 vCPUs (AMD EPYC).", "r²SCAN+rVV10 single point with band energies, 2 runs (7 atoms, 4×4×4 k-mesh): 8 s (bands at 3 k-points) and 16 s (bands at 62 k-points) on 4 vCPUs (AMD EPYC).", "Together these used 4.2 vCPU-minutes."]}}